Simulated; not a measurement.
{"formula": "NiIn2SnTe", "space_group": "P4/mmm", "property": "plasma frequency and Fermi velocity", "method": {"name": "r²SCAN+rVV10", "program": "The DFT code and BoltzTraP2 26.3.1", "known_error": "In our tests on 28 metals, its plasma frequencies missed the measured ones by 13% in the median and were mostly too high, most of all in the magnets Fe and FeSn, at 1.7 and 2.6 times the measured."}, "notes": ["BoltzTraP2 interpolated the bands from 1045 irreducible k-points. The sums over the Fermi surface are at 300 K, without spin–orbit coupling. The plasma frequency is Drude's, unscreened. All electrons are taken to have one mean free path λ, which isn't calculated. Correlations that make electrons heavier are left out."], "structure": {"cell": {"a": 5.011, "c": 4.909}, "sites": [["Ni", "1a", 0, 0, 0], ["In", "2f", 0, 0.5, 0], ["Sn", "1b", 0, 0, 0.5], ["Te", "1d", 0.5, 0.5, 0.5]], "relaxed_in": "r²SCAN+rVV10", "starting_structure": "a calculated one from the Alexandria database"}, "values": {"plasma_frequency_eV": 2.86, "rms_fermi_velocity_1e5_m_per_s": 6.06, "resistivity_times_mean_free_path_1e-16_ohm_m2": 37.8, "lowest_plasma_frequency_eV": 2.62, "highest_plasma_frequency_eV": 3.3, "resistivity_times_mean_free_path_along_best_axis_1e-16_ohm_m2": 29.3, "resistivity_times_mean_free_path_along_worst_axis_1e-16_ohm_m2": 44.3}, "ground_state": {"method": "r²SCAN+rVV10", "program": "dft", "energy_above_hull_meV_per_atom": 139, "magnetic_order": "none"}, "notes_on_the_results": {"notes": ["The plasma frequency is 2.62 eV in the ab plane and 3.30 along c, with a root mean square of 2.86. On their own k-mesh, these sums have 0.21 states per eV and atom at the Fermi level.", "The resistivity times λ is 44.3 × 10⁻¹⁶ Ω m² in the ab plane and 29.3 along c, with a harmonic mean of 37.8."]}, "run_times": {"this_property": ["r²SCAN+rVV10 single point with band energies, 2 runs (5 atoms, 360 k-points): 10 s (bands at 70 k-points) and 12 s (bands at 168 k-points) on 4 vCPUs (Intel Xeon).", "r²SCAN+rVV10 single point with band energies, 5 runs (5 atoms, 360 k-points): from 6 s (bands at 385 k-points) to 10 s (bands at 1,045 k-points) on 16 vCPUs (AMD EPYC), summing to 38 s.", "BoltzTraP2, band interpolation and Boltzmann transport, 4 runs (5 atoms, 4 bands): from 8 s (70 irreducible k-points) to 11 s (1,045 irreducible k-points) on 4 vCPUs (Intel Xeon), summing to 38 s.", "Together these used 14 vCPU-minutes."]}}